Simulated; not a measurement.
{"formula": "CaNiO3", "space_group": "P6_3/mmc", "property": "phonon spectrum", "method": {"name": "harmonic phonons by finite displacements in r²SCAN+U", "program": "Our DFT code for the forces and phonopy 4.13 for the interpolation, with our own scripts for the force constants and sums", "known_error": "In our tests of r²SCAN, 11 of 136 crystals with a measured structure had an imaginary mode, and in 7 crystals whose lowest mode was at 20i to 73i cm⁻¹, VASP's lay within 9 cm⁻¹ of it."}, "notes": ["The force constants are from frozen waves at 4 distinct wavevectors, on a superlattice that is at least 9 Å across.", "The LO–TO splitting is from Born charges and ε∞ found by perturbation theory in our DFT code with r²SCAN+U.", "The zone's boundary is listed only where a wave doubles the cell.", "The dispersion's lines are in the reciprocal axes of the conventional cell, and run from Γ up to the wave that doubles the primitive cell. A point with * is interpolated, which is least sure for the lowest branches, and can make a real mode imaginary. At ζ = 0 the longitudinal modes have their shift for that direction. On a superlattice under 10 Å across, a low mode with * can be off by half or more, as one was in our test of HfVGe.", "A negative frequency is an imaginary one.", "The remaining notes are on the crystal's structure and ground state.", "In a compound of low-spin Fe, Co or Ni without moments, the gap in r²SCAN+U can be too wide as well as too narrow."], "caution": "Some of these results are doubtful; see the notes after them.", "values": {"has_imaginary_modes": true, "most_imaginary_frequency_cm-1": -113, "most_imaginary_at": "Γ", "highest_frequency_cm-1": 714, "optical_frequencies_at_gamma_cm-1": [-113, -104, 85, 149, 149, 174, 174, 280, 280, 281, 332, 332, 429, 429, 446, 446, 470, 470, 495, 517, 556, 573, 573, 648, 648, 685, 711], "frequencies_at_zone_boundary_cm-1": {"M": [-106, -60, -47, 100, 103, 127, 143, 180, 185, 251, 288, 316, 320, 323, 377, 404, 439, 443, 457, 466, 469, 494, 495, 541, 565, 604, 649, 662, 664, 714], "L": [-28, -28, 88, 88, 164, 164, 170, 170, 188, 188, 246, 246, 312, 312, 396, 396, 440, 440, 478, 478, 497, 497, 597, 597, 607, 607, 619, 619, 657, 657], "A": [44, 44, 50, 50, 50, 50, 167, 167, 167, 167, 186, 186, 335, 335, 417, 417, 417, 417, 483, 483, 483, 483, 601, 601, 601, 601, 625, 625, 700, 700]}, "dispersion_cm-1": {"(ζ, 0, 0)": {"ζ = 0": [-113, -104, 0, 0, 0, 85, 149, 174, 174, 271, 280, 280, 281, 332, 332, 429, 429, 446, 446, 470, 470, 495, 517, 556, 573, 573, 648, 685, 696, 711], "ζ = 1/4*": [-100, -53, -40, 47, 69, 124, 134, 160, 181, 263, 284, 295, 300, 332, 354, 418, 436, 444, 448, 468, 476, 489, 506, 550, 569, 586, 649, 670, 690, 709], "ζ = 1/2": [-106, -60, -47, 100, 103, 127, 143, 180, 185, 251, 288, 316, 320, 323, 377, 404, 439, 443, 457, 466, 469, 494, 495, 541, 565, 604, 649, 662, 664, 714]}, "(ζ, ζ, 0)": {"ζ = 0": [-113, -104, 0, 0, 0, 85, 149, 174, 174, 271, 280, 280, 281, 332, 332, 429, 429, 446, 446, 470, 470, 495, 517, 556, 573, 573, 648, 685, 696, 711], "ζ = 1/3*": [-110, -59, -59, 99, 119, 149, 149, 182, 182, 240, 305, 305, 330, 347, 347, 427, 427, 446, 446, 471, 484, 484, 489, 539, 579, 579, 659, 661, 688, 688], "ζ = 1/2": [-106, -60, -47, 100, 103, 127, 143, 180, 185, 251, 288, 316, 320, 323, 377, 404, 439, 443, 457, 466, 469, 494, 495, 541, 565, 604, 649, 662, 664, 714]}, "(0, 0, ζ)": {"ζ = 0": [-113, 0, 0, 0, 85, 103, 149, 149, 174, 174, 280, 280, 281, 332, 332, 429, 429, 446, 446, 470, 470, 517, 556, 573, 573, 648, 648, 654, 685, 711], "ζ = 1/4*": [-65, -65, 38, 59, 69, 154, 154, 159, 159, 188, 207, 207, 257, 382, 382, 427, 427, 452, 464, 464, 478, 478, 578, 578, 591, 633, 633, 647, 689, 708], "ζ = 1/2": [44, 44, 50, 50, 50, 50, 167, 167, 167, 167, 186, 186, 335, 335, 417, 417, 417, 417, 483, 483, 483, 483, 601, 601, 601, 601, 625, 625, 700, 700]}}, "density_of_states": {"bin_width_cm-1": 40, "percent_of_modes": [1, 3, 4, 7, 9, 4, 4, 3, 2, 4, 9, 10, 6, 2, 8, 6, 7, 4], "percent_imaginary": 6.9}, "mean_frequency_cm-1": null, "zero_point_energy_meV_per_atom": null, "vibrational_entropy_J_per_K_mol_atoms": null, "isochoric_heat_capacity_J_per_K_mol_atoms": null}, "structure": {"cell": {"a": 5.165, "c": 4.72}, "sites": [["Ca", "2c", "1/3", "2/3", 0.25], ["Ni", "2a", 0, 0, 0], ["O", "6h", 0.8406, 0.6812, 0.25]], "relaxed_in": "r²SCAN+U (U = 2.4 eV on Ni)", "starting_structure": "a calculated one from the Alexandria database"}, "ground_state": {"method": "r²SCAN+U", "program": "our DFT code", "energy_above_hull_meV_per_atom": 82, "magnetic_order": "none"}, "notes_on_the_results": {"notes": ["There are imaginary modes at 3 of the 4 wavevectors that were calculated. The lowest calculated mode is 113i cm⁻¹ at Γ. It has 100% of its kinetic energy on O, and moves the atoms mostly perpendicular to c. O moves furthest. So the crystal would distort at 0 K, unless zero-point motion prevents it. Heat can make such a structure stable, which harmonic phonons can't show.", "The optical frequencies at Γ are without the shift of the longitudinal modes, which takes none above the highest.", "The sums over the modes don't count as values, since they need every mode to be real. With every imaginary mode, which is 6.9% of all, taken as a real one of the same size, the sums over the zone give a mean frequency of 363 cm⁻¹, a zero-point energy of 67.6 meV per atom, and at 298 K an entropy of 21.2 and a heat capacity of 18.8 J/(K·mol of atoms).", "The remaining notes are on the crystal's structure and ground state.", "Another structure of this formula, one from our own calculations in space group P6_322, lies 71 meV per atom below the crystal."]}, "run_times": {"this_property": ["Our DFT code, r²SCAN+U single point, 7 runs (10 atoms, 288 k-points): 9 to 28 s each on 4 vCPUs (AMD EPYC), summing to 2.8 min.", "Our DFT code, r²SCAN+U single point, 13 runs (20 atoms, 144 k-points): 14 to 23 s each on 16 vCPUs (AMD EPYC), summing to 3.8 min.", "Our DFT code, r²SCAN+U DFPT permittivity and Born charges with their ground state (10 atoms, 162 k-points, further k-points of its own for the field's response): 24 s on 4 vCPUs (AMD EPYC).", "phonopy, phonon spectrum and thermal properties from given force constants (10 atoms): 3 s on 4 vCPUs (Intel Xeon).", "phonopy, phonon density of states from given force constants (10 atoms): 2 s on 4 vCPUs (Intel Xeon).", "phonopy, phonon dispersion from given force constants (10 atoms): 1 s on 4 vCPUs (Intel Xeon).", "Together these used 74 vCPU-minutes."]}}